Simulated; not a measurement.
{"step": "N–H → bare N + H on a nearby anion", "site": "a dangling bond on N, backed by two Si", "place": "6.6 Å into the amorphous Si₃N₄ from interface 2, Si₃N₄ under SiO₂", "stack": "SiO₂ on Si₃N₄", "series": ["the step X–H → bare X + H on a nearby anion (X is the site's own atom), at the dangling bonds in a stack of SiO₂ on Si₃N₄"], "model": "The clean cell has 264 atoms and is 11.3 × 11.3 Å in the plane. It repeats 14 Å of amorphous Si₃N₄ and 12 Å of amorphous SiO₂, with no vacuum. The two glasses are one small, fully bonded network, of about 2.8 g/cm³ in the nitride and 2.3 in the oxide. 7% of the nitride's atoms are H, which its band edges and permittivity leave out. The cell is one of 48 networks that were annealed by switching bonds under a model of springs, with 11 H atoms on chosen sorts of site. The learned potential PET-MAD relaxed the lowest, and r²SCAN chose among eight for a low energy, a clean gap and a usual density. The cell was aged until 47 anneals and pushes with PET-MAD proposed nothing that r²SCAN put 0.01 eV lower. r²SCAN then relaxed its atoms and its period. A real interface has many local structures, and this is only one.", "method": "Plane-wave PAW DFT in our DFT code, with waves that fade out about a cutoff of 510 eV and end at 561, the one k-point (¼, ¼, ¼) and 0.01 eV of Gaussian smearing. A model of springs sketched routes for this step, with its possible partners and the sides from which they meet. A learned potential followed those, and proposed 3 routes. The meta-GGA r²SCAN took a single point at each one's top, and relaxed the ends of each, with all atoms free in a fixed lattice. It ran a climbing-image nudged elastic band of five inner images on 1 of them. The screened hybrid HSE06 then relaxed that route's ends and band again. The values in the double range-separated hybrid HISS are single points on HSE06's structures. The values in the GGA RPBE are single points on r²SCAN's structures. The periodic images of each stage's fitted dipole are removed by this study's own model of layered dielectrics. Every functional's start, top and end were solved with a search for lower electronic states. This is one step at one site of one model, and another mechanism can be lower. The energies have no vibrations, tunnelling or temperature.", "known_errors": "Against 10 measured activation energies of H₂'s reaction with dangling bonds and of the H's loss, with zero-point terms, HSE06 was 0.35 eV off on average (16% of their size). That missed our marks, but beat predicting no change between like cases. The others' mean misses were: HISS 0.36 eV (17%), r²SCAN 0.39 eV (18%). At the Si and Ge of a channel, its barriers counted from H₂ in the gas were on average 0.33 eV too low (21%), and its energies to free an H atom 0.48 eV too high (18%). Some of the measured barriers count from H₂ dissolved in the oxide, which could move that first error by 0.1 eV (6%) either way. Those are all in Si, SiGe, SiC or SiO₂, and no other material's, passivant's or step's energy was checked. In 162 cases drawn at random, a wider search from another seed found a top over 0.1 eV lower in r²SCAN for 11, by up to 1.05 eV (65% of its barrier). In 124 cases, VASP's r²SCAN barrier on the same structures differed by 0.01 eV on average (0.9%).", "conventions": "The reaction energy is the end's less the start's. Each is this route's own local minimum, with the reactants or the products side by side, and their lowest form can lie well under it. Atoms keep their numbers in the clean stack, but for added ones and the site's own H, which follow those, and z runs across the layers. Each near atom is given in one periodic image, so a bond may cross the cell's edge. An IAO charge is an atom's charge in our DFT code's intrinsic atomic orbitals.", "bonds_in_HSE06": {"broken": ["N84–H265"], "formed": ["N19–H265"]}, "barrier_eV": {"HSE06": 1.65, "HISS": 1.82, "r²SCAN": 1.6, "RPBE": 1.44}, "reverse_barrier_eV": {"HSE06": 0.18, "HISS": 0.22, "r²SCAN": 0.17, "RPBE": 0.17}, "reaction_energy_eV": {"HSE06": 1.47, "HISS": 1.61, "r²SCAN": 1.43, "RPBE": 1.27}, "agreement_of_the_functionals": {"spread_of_the_barrier": "0.38 eV, or 23% of HSE06's barrier", "all_give_the_reaction_energy_one_sign": true}, "paths": {"HSE06": {"distance_along_it_angstrom": [0.0, 0.5, 0.99, 1.46, 1.93, 2.38, 2.93], "uncorrected_energy_eV": [0.0, 0.04, 0.12, 0.25, 0.74, 1.66, 1.49], "lengths_angstrom": {"N19–H265": [2.85, 2.66, 2.42, 2.16, 1.69, 1.19, 1.03], "N84–H265": [1.01, 1.01, 1.01, 1.01, 1.05, 1.44, 2.03]}}, "r²SCAN": {"distance_along_it_angstrom": [0.0, 0.61, 1.16, 1.76, 2.32, 2.61, 2.93], "uncorrected_energy_eV": [0.0, 0.05, 0.15, 0.54, 1.61, 1.49, 1.44], "lengths_angstrom": {"N19–H265": [2.84, 2.59, 2.33, 1.82, 1.19, 1.05, 1.03], "N84–H265": [1.01, 1.01, 1.01, 1.03, 1.45, 1.79, 2.05]}}}, "hydrogen's_vibrations_in_r²SCAN": {"moving_atoms_with_all_others_held": ["H265"], "harmonic_modes_per_cm": {"start": [524, 1124, 3356], "top": ["1024i", 1192, 1827], "end": [922, 1152, 3161]}, "zero_point_energy_to_add_eV": {"barrier": {"H": -0.123, "D": -0.087}, "reverse_barrier": {"H": -0.137, "D": -0.097}, "reaction_energy": {"H": 0.014, "D": 0.01}}}, "rates": {"about": "Estimates as (kT/h) exp(−barrier/kT), with any zero-point term above, and with no entropy or tunnelling. They are for atoms that already lie as at that end, so the supply of a reactant isn't in them. A barrier under 0.15 eV has none, nor has a path with no top between its ends, or an end that is held or that lies over a dip. The isotope ratio is from the harmonic partition functions of the modes above. An error of 0.1 eV is a factor of 18 at 125 °C, and of 6 at 400 °C.", "forward at 125 °C": {"log10_per_second": {"HSE06": -6.4, "HISS": -8.6, "r²SCAN": -5.8, "RPBE": -3.8}, "spread_in_decades": 4.8, "rate_over_that_with_D_for_every_moving_H": 3.3}, "forward at 400 °C": {"log10_per_second": {"HSE06": 1.7, "HISS": 0.4, "r²SCAN": 2.1, "RPBE": 3.3}, "spread_in_decades": 2.9, "rate_over_that_with_D_for_every_moving_H": 2.2}}, "electrons_in_HSE06": {"gap of amorphous Si₃N₄, eV": 4.44, "start": {"iao_charges": {"H265": 0.31, "N84": -1.05, "N19": -1.14}}, "top": {"iao_charges": {"H265": 0.35, "N84": -1.16, "N19": -1.04}, "localised orbitals over the valence edge of amorphous Si₃N₄": [{"eV": -0.04, "spin": "both", "filling": 1.0, "largest_shares": {"N84": 0.32, "N1": 0.21, "N26": 0.07}}]}, "end": {"iao_charges": {"H265": 0.36, "N84": -1.2, "N19": -0.97}, "localised orbitals over the valence edge of amorphous Si₃N₄": [{"eV": -0.22, "spin": "both", "filling": 1.0, "largest_shares": {"N84": 0.33, "N54": 0.21}}, {"eV": 0.14, "spin": "both", "filling": 1.0, "largest_shares": {"N84": 0.43, "N1": 0.21}}]}}, "ends_in_HSE06": {"start": [{"atom": "H265", "bonds_angstrom": {"N84": 1.012}}, {"atom": "N84", "bonds_angstrom": {"H265": 1.012, "Si156": 1.671, "Si152": 1.679}, "bond_angles_degrees": [111.6, 116.6, 131.4]}, {"atom": "N19", "bonds_angstrom": {"Si139": 1.67, "Si142": 1.683, "Si156": 1.753}, "bond_angles_degrees": [109.4, 123.1, 124.5]}], "end": [{"atom": "H265", "bonds_angstrom": {"N19": 1.03}}, {"atom": "N84", "bonds_angstrom": {"Si156": 1.602, "Si152": 1.631}, "bond_angles_degrees": [124.5]}, {"atom": "N19", "bonds_angstrom": {"H265": 1.03, "Si139": 1.734, "Si142": 1.767, "Si156": 1.963}, "bond_angles_degrees": [88.3, 104.7, 107.8, 107.8, 121.0, 121.2]}]}, "near_atoms_in_HSE06_angstrom": {"start": {"H265": [-0.7, 1.52, -0.65], "N19": [0.35, -0.34, 1.25], "N84": [-1.37, 0.82, -0.36], "Si156": [-1.28, 0.3, 1.22], "Si139": [0.29, -2.0, 1.38], "Si142": [1.72, 0.57, 1.6], "N11": [2.05, 1.67, 0.35], "N63": [-0.81, -2.64, 0.29], "Si152": [-2.51, 0.53, -1.56], "N55": [-2.61, -0.78, 1.48], "N88": [-1.31, 1.36, 2.57], "N54": [-0.38, 2.51, -2.38], "N5": [3.03, -0.41, 1.85], "N62": [-0.45, -2.23, 2.94], "N10": [1.47, 1.34, 3.14], "N74": [-3.47, -0.78, -1.06], "N39": [1.39, -3.29, 1.11], "Si158": [-0.56, 1.13, -3.56], "N38": [-2.05, 0.36, -3.28], "N1": [-3.1, 2.06, -1.91], "Si165": [1.1, 3.43, -2.3], "Si99": [-1.88, 3.23, -2.49]}, "top, those over 0.1 Å from the start": {"H265": [0.0, 0.0, 0.0], "N19": [0.36, -0.31, 1.09], "N84": [-1.2, 0.68, -0.42], "Si156": [-1.42, 0.39, 1.18], "Si152": [-2.41, 0.5, -1.52], "N62": [-0.45, -2.1, 2.94]}, "end, those over 0.1 Å from the start": {"H265": [0.35, -0.19, 0.06], "N19": [0.38, -0.32, 1.08], "Si156": [-1.44, 0.42, 1.17], "N62": [-0.44, -2.09, 2.95]}}, "other_routes_in_r²SCAN": ["Its end relaxed to the start's bonds, or most of the way."], "run_times": ["r²SCAN relaxation in our DFT code (264 atoms): 37 s on 16 vCPUs (AMD EPYC).", "r²SCAN single point with a search for lower states in our DFT code, 4 runs (264 atoms): 89 to 493 s each on 16 vCPUs (AMD EPYC, Intel Xeon).", "sketches of the reaction's routes from a model of springs: 5 s on 2 vCPUs (AMD EPYC).", "searches for saddles and their ends with a learned potential, and not DFT (264 atoms): 27 s on one shared H100.", "r²SCAN single point in our DFT code, 3 runs (264 atoms): 42 to 78 s each on 16 vCPUs (AMD EPYC, Intel Xeon, Intel Xeon 6975P-C).", "r²SCAN relaxation of a reaction's end in our DFT code, 6 runs (264 atoms): 79 to 322 s each on 16 vCPUs (AMD EPYC, Intel Xeon, Intel Xeon 6975P-C, Intel Xeon Platinum 8488C).", "r²SCAN elastic band in our DFT code (264 atoms): 456 s on 16 vCPUs (AMD EPYC).", "HSE06 relaxation in our DFT code (264 atoms): 22 s on one H200.", "HSE06 single point with a search for lower states in our DFT code (264 atoms): 29 s on one H200.", "HSE06 relaxation of a reaction's end in our DFT code, 2 runs (264 atoms): 156 to 241 s each on 16 vCPUs (AMD EPYC).", "HSE06 elastic band in our DFT code (264 atoms): 2,471 s on 32 vCPUs (Intel Xeon).", "HSE06 single point with a search for lower states in our DFT code, 3 runs (264 atoms): 28 to 29 s each on one H100.", "HISS single point with a search for lower states in our DFT code, 3 runs (264 atoms): 42 to 43 s each on one H100.", "HISS single point with a search for lower states in our DFT code (264 atoms): 62 s on one H200.", "RPBE single point with a search for lower states in our DFT code, 4 runs (264 atoms): 52 to 123 s each on 16 vCPUs (AMD EPYC, Intel Xeon).", "r²SCAN displacements of hydrogen in our DFT code, 3 runs (264 atoms): 160 to 357 s each on 16 vCPUs (Intel Xeon)."]}